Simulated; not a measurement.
{"formula": "ZnGe(PO4)2", "space_group": "C2/m", "property": "band gap under pressure", "method": {"name": "r²SCAN, from cells of slightly less and more volume with the shape and atoms relaxed, at 0 K", "program": "dft", "known_error": "In our tests of r²SCAN on nine mostly stiff crystals without moments, the gap's dE/d ln V was on average 1.0 eV from the measured one and its dE/dP 7 meV per GPa, though a soft crystal's error per GPa can be many times that."}, "notes": ["The remaining notes are on the crystal's structure and ground state.", "The gap in r²SCAN is typically 20 to 30% too narrow, by our tests."], "caution": "Some of these results are doubtful; see the notes after them.", "values": {"gap_slope_with_pressure_meV_per_GPa": 5.3, "gap_slope_with_log_volume_eV": -0.33, "least_direct_gap_slope_with_log_volume_eV": 0.33, "hydrostatic_bulk_modulus_GPa": 62.8}, "structure": {"cell": {"a": 7.712, "b": 5.146, "c": 6.493, "beta": 93.41}, "sites": [["Zn", "2a", 0, 0, 0], ["Ge", "2c", 0, 0, 0.5], ["P", "4i", 0.3428, 0, 0.2716], ["O", "4i", 0.2322, 0, 0.4594], ["O", "4i", 0.2429, 0, 0.0668], ["O", "8j", 0.0374, 0.2541, 0.7135]], "relaxed_in": "r²SCAN", "starting_structure": "a calculated one, made by putting other elements into a structure from the Materials Project or the Crystallography Open Database and relaxing it with the learned potential PET-OMat"}, "ground_state": {"method": "r²SCAN", "program": "dft", "energy_above_hull_meV_per_atom": 23, "band_gap_eV": 3.88, "magnetic_order": "none"}, "notes_on_the_results": {"notes": ["With 2% less and more volume (steps of 0.02 in ln V), and the shape and atoms relaxed, the pressure changes by +1.37 and −1.14 GPa, which is a bulk modulus of 62.8 GPa. Each 1% of volume changes a by 0.33%, b by 0.04% and c by 0.67%, and the angles too.", "The r²SCAN gap changes by +9 meV when squeezed and by −5 meV when stretched, so dE/d ln V is −0.33 eV and dE/dP is 5.3 meV per GPa. The two sides differ, so that slope is rough.", "The least direct gap changes by −7 meV when squeezed and by +6 meV when stretched, so its dE/d ln V is 0.33 eV and its dE/dP is −5.3 meV per GPa.", "A slope of under 1 eV in the volume is within the method's error, so even its sign is unsure."]}, "run_times": {"this_property": ["r²SCAN relaxation in a fixed cell, 7 runs (12 atoms, 294 k-points): from 9 s (3 steps) to 19 s (5 steps) on 16 vCPUs (AMD EPYC), summing to 93 s.", "r²SCAN single point with band energies, 3 runs (12 atoms, 75 k-points, bands at 72 k-points): 11 to 12 s each on 4 vCPUs (AMD EPYC), summing to 35 s.", "Together these used 27 vCPU-minutes."]}}